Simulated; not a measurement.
{"formula": "La2Ni4Zn5", "space_group": "Fmmm", "property": "relaxed structure and formation energy", "method": {"name": "r²SCAN", "program": "dft", "known_error": "On alloys and other crystals with few anions or none in our tests, it missed measured formation enthalpies by 0.05 eV per atom and volumes by 1.5% on average. Its competing phases and elements may have used any of our builds. Put on one zero, their energies agreed within 0.13 meV per atom in nine of ten, but about one magnetic run in fifty ended in another state."}, "notes": ["A learned potential took the relaxation's first steps, and DFT finished it. No distortion of lower symmetry was looked for, except any that an order of spins or orbitals brings, so the crystal may be unstable against one.", "The hull is built from a list of measured and predicted phases of these elements, in the same method. Most of those were relaxed by a learned potential and then loosely by DFT, which in a few left the potential's cell as it was.", "In our tests the cohesive energies of 22 transition metals missed by 0.4 eV per atom on average, and a compound carries its elements' errors in proportion.", "The states at the Fermi level are averaged over about 0.1 eV.", "A label such as Zn1 counts that element's sites, in the structure's order.", "The formation energy is relative to double hcp La, ferromagnetic fcc Ni and hcp Zn.", "Our list of phases has no other structure of this formula, so none was compared."], "values": {"formation_energy_eV_per_atom": -0.323, "energy_above_hull_meV_per_atom": 51, "cohesive_energy_eV_per_atom": 3.4, "band_gap_eV": 0.0, "states_at_fermi_level_per_eV_per_atom": 0.51, "unenhanced_sommerfeld_coefficient_mJ_per_K2_per_mol_of_atoms": 1.19, "density_g_per_cm3": 7.56, "volume_Å3_per_atom": 16.76, "magnetic_order": "none", "dimensions_of_bonding": 3, "is_polar": false, "nearest_neighbours_Å": {"Ni–Zn": 2.44, "La–Ni": 2.95}, "neighbours": {"La": "6 Ni (4 at 2.95 and 2 at 3.20 Å) and 10 Zn (4 at 3.12, 2 at 3.39 and 4 at 3.46 Å)", "Ni": "5 Zn (1 at 2.44, 2 at 2.47 and 2 at 2.51 Å), 3 Ni (1 at 2.89 and 2 at 3.10 Å) and 3 La (2 at 2.95 and 1 at 3.20 Å)", "Zn1": "4 Ni at 2.44 Å, 4 Zn at 2.65 Å and 4 La at 3.39 Å [distorted icosahedron]", "Zn2": "4 Ni at 2.51 Å, 4 Zn (2 at 2.55 and 2 at 2.65 Å) and 4 La at 3.46 Å", "Zn3": "4 Ni at 2.47 Å, 2 Zn at 2.55 Å and 4 La at 3.12 Å"}, "lowest_mixture_of_other_formulas": [{"formula": "LaNi2Zn3", "space_group": "P6/mmm", "share_of_atoms": 0.545, "formation_energy_eV_per_atom": -0.367, "structure_is_by_analogy": true}, {"formula": "LaNi3Zn2", "space_group": "P6/mmm", "share_of_atoms": 0.273, "formation_energy_eV_per_atom": -0.365, "structure_is_by_analogy": true}, {"formula": "LaNiZn2", "space_group": "Cmcm", "share_of_atoms": 0.182, "formation_energy_eV_per_atom": -0.406, "structure_is_by_analogy": true}], "energy_above_that_mixture_meV_per_atom": 51}, "structure": {"cell": {"a": 5.11, "b": 9.269, "c": 15.572}, "sites": [["La", "8i", 0, 0, 0.3564], ["Ni", "16m", 0, 0.1557, 0.1266], ["Zn", "4a", 0, 0, 0], ["Zn", "8e", 0.25, 0.25, 0], ["Zn", "8f", 0.25, 0.25, 0.25]], "relaxed_in": "r²SCAN", "before_relaxation": {"source": "a calculated one from the Alexandria database", "space_group": "Fmmm", "cell": {"a": 5.193, "b": 9.322, "c": 15.69}, "sites": [["La", "8i", 0, 0, 0.3568], ["Ni", "16m", 0, 0.1528, 0.1278], ["Zn", "4a", 0, 0, 0], ["Zn", "8e", 0.25, 0.25, 0], ["Zn", "8f", 0.25, 0.25, 0.25]]}}, "notes_on_the_results": {"notes": ["The relaxed crystal is itself among the listed phases, one from Alexandria.", "No lower state came from starting with parallel or opposed spins."]}, "run_times": {"relaxation_and_ground_state": ["The learned potential PET-OMat, first guess at the structure, which DFT may not use (11 atoms): 10 s on 4 vCPUs (Intel Xeon).", "r²SCAN single point, 10 runs: from 9 s (11 atoms, 192 k-points, light settings) to 45 s (22 atoms, 96 k-points, spin-polarised, light settings) on 4 vCPUs, summing to 5.4 min.", "r²SCAN single point (11 atoms, 192 k-points, spin-polarised, light settings): 9 s on 16 vCPUs (AMD EPYC).", "r²SCAN relaxation (11 atoms, 192 k-points, 6 steps): 40 s on 4 vCPUs (Intel Xeon Platinum 8488C).", "r²SCAN single point with band energies (11 atoms, 320 k-points, bands at 229 k-points): 43 s on 4 vCPUs (Intel Xeon 6975P-C).", "Together these used 30 vCPU-minutes."]}}